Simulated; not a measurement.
{"material": "amorphous Dy₀.₉Ta₀.₁O₀.₉₇N₀.₄₂ on GaN", "family": "amorphous insulators on GaN and silicon carbide", "design": {"channel": "GaN", "host": "Dy", "guest": "Ta", "share": 0.1, "nitrogen": 0.3}, "what": "one periodic stack of partly crystallised Dy₀.₉Ta₀.₁O₀.₉₇N₀.₄₂ and GaN(0001), with two interfaces", "formula": "Dy41Ga120Ta4H18N141O49", "method": "Quenched from the melt with the learned potential PET-MAD, and partly relaxed in r²SCAN (our DFT code) with the channel's inner planes held. The barriers use this stack's line-up, HSE06 edges for the channel, and dielectric-dependent PBE0 edges for the vibrating glass. The channel is two mirrored halves, whose backs are capped with hydrogen and face each other across a gap.", "check_against_measurements": {"summary": "Barriers for holes were compared with 18 photoemission values from three groups, mostly of simple oxides on GaN. A change of insulator within one group's values was 0.63 eV off, against 1.03 eV for predicting no change, but among the metal oxides alone it was hardly better than predicting no change. Barriers for electrons failed the same check (1.6 eV off, no better than no change), and oxynitrides, the interface's own dipole and the other properties are unchecked.", "properties": {"barrier for holes": {"bar": "missed, with an error in a change of 0.63 eV, where 0.5 was allowed and predicting no change gives 1.03", "least_change_taken_as_resolved": "0.65 eV"}}, "failed": {"barrier for electrons": "an error in a change of 1.63 eV, against a bar of 0.50 and 1.60 for predicting no change"}}, "known_limit": "Against 12 measured cases on GaN and SiC, ten of this method's conduction edges were within about 0.8 eV, as often high as low. MgO's was about 3 eV too low, and that of an oxide of Al and Ti 1.5 eV too high. So a change in the barrier for electrons between insulators was no better than predicting none. Where our DFT code holds a lanthanide's 4f shell in the core, it uses pslibrary's PAW files with an added f projector. That projector was set by agreement with VASP, so a repeat in VASP isn't wholly independent.", "caveats": ["The learned potential treated Dy as Y. DFT has Dy with its 4f shell in the core, so the edges leave out any 4f levels.", "By our own rule, a cell is partly crystallised if its cations' strongest Bragg peak is over half a perfect crystal's. Glassy ones have 0.15 to 0.4 of it, and some lie between.", "The hybrid's gaps of these glasses can miss those of real films by about 2 eV either way. Silica's is 9.9 eV against a measured 8.9 (Afanas'ev and Stesmans, 2000), and MgO's barriers on GaN are 2.3 eV for holes and 0.1 for electrons, against a measured 1.2 and 2.8 (Supardan and colleagues, 2019)."], "quench_ps": 13.8, "partly_crystallised": true, "strongest_bragg_peak_of_the_cations": 0.561, "barriers_ev": {"electrons": 0.007, "holes": 0.747}, "r2scan_gap_at_one_k_point_ev": 1.513, "largest_force_left_ev_angstrom": 0.042, "structure_from_learned_potential": {"lattice_angstrom": [[9.567, 5.524, 0.0], [-9.567, 5.524, 0.0], [0.0, 0.0, 47.485]], "sites_fractional": [["Ga", 0.9752, 0.4904, 0.5928], ["Ga", 0.1587, 0.8166, 0.5914], ["Ga", 0.0284, 0.014, 0.5901], ["Ga", 0.1622, 0.3486, 0.5929], ["Ga", 0.3505, 0.6757, 0.5914], ["Ga", 0.3154, 0.1607, 0.5941], ["Ga", 0.4865, 0.4768, 0.5949], ["Ga", 0.6636, 0.8345, 0.5834], ["Ga", 0.4959, 0.0222, 0.5937], ["Ga", 0.687, 0.3456, 0.5925], ["Ga", 0.8277, 0.6808, 0.5901], ["Ga", 0.8259, 0.1547, 0.5915], ["N", 0.1649, 0.6525, 0.5791], ["N", 0.3195, 0.9942, 0.5783], ["N", 0.1725, 0.1894, 0.5754], ["N", 0.3362, 0.5027, 0.5785], ["N", 0.5036, 0.8512, 0.5771], ["N", 0.5006, 0.3209, 0.5792], ["N", 0.6509, 0.6594, 0.5778], ["N", 0.8416, 0.9958, 0.5776], ["N", 0.67, 0.1709, 0.5775], ["N", 0.8319, 0.5174, 0.575], ["N", 0.0033, 0.836, 0.5769], ["N", 0.9886, 0.3298, 0.5786], ["Ga", 0.1659, 0.664, 0.5372], ["Ga", 0.3313, 0.9998, 0.5371], ["Ga", 0.1688, 0.1705, 0.5356], ["Ga", 0.3338, 0.4993, 0.5372], ["Ga", 0.4981, 0.8358, 0.5356], ["Ga", 0.5001, 0.331, 0.5377], ["Ga", 0.6642, 0.6628, 0.5359], ["Ga", 0.8367, 0.0017, 0.5357], ["Ga", 0.6667, 0.1673, 0.5367], ["Ga", 0.8332, 0.5014, 0.5353], ["Ga", 0.0008, 0.8333, 0.5361], ["Ga", 0.9994, 0.3332, 0.537], ["N", 0.0, 0.5, 0.5227], ["N", 0.1667, 0.8333, 0.5227], ["N", 0.0, 0.0, 0.5227], ["N", 0.1667, 0.3333, 0.5227], ["N", 0.3333, 0.6667, 0.5227], ["N", 0.3333, 0.1667, 0.5227], ["N", 0.5, 0.5, 0.5227], ["N", 0.6667, 0.8333, 0.5227], ["N", 0.5, 0.0, 0.5227], ["N", 0.6667, 0.3333, 0.5227], ["N", 0.8333, 0.6667, 0.5227], ["N", 0.8333, 0.1667, 0.5227], ["Ga", 0.0, 0.5, 0.4815], ["Ga", 0.1667, 0.8333, 0.4815], ["Ga", 0.0, 0.0, 0.4815], ["Ga", 0.1667, 0.3333, 0.4815], ["Ga", 0.3333, 0.6667, 0.4815], ["Ga", 0.3333, 0.1667, 0.4815], ["Ga", 0.5, 0.5, 0.4815], ["Ga", 0.6667, 0.8333, 0.4815], ["Ga", 0.5, 0.0, 0.4815], ["Ga", 0.6667, 0.3333, 0.4815], ["Ga", 0.8333, 0.6667, 0.4815], ["Ga", 0.8333, 0.1667, 0.4815], ["N", 0.1667, 0.6667, 0.468], ["N", 0.3333, 1.0, 0.468], ["N", 0.1667, 0.1667, 0.468], ["N", 0.3333, 0.5, 0.468], ["N", 0.5, 0.8333, 0.468], ["N", 0.5, 0.3333, 0.468], ["N", 0.6667, 0.6667, 0.468], ["N", 0.8333, 1.0, 0.468], ["N", 0.6667, 0.1667, 0.468], ["N", 0.8333, 0.5, 0.468], ["N", 0.0, 0.8333, 0.468], ["N", 1.0, 0.3333, 0.468], ["Ga", 0.1667, 0.6667, 0.4268], ["Ga", 0.3333, 1.0, 0.4268], ["Ga", 0.1667, 0.1667, 0.4268], ["Ga", 0.3333, 0.5, 0.4268], ["Ga", 0.5, 0.8333, 0.4268], ["Ga", 0.5, 0.3333, 0.4268], ["Ga", 0.6667, 0.6667, 0.4268], ["Ga", 0.8333, 1.0, 0.4268], ["Ga", 0.6667, 0.1667, 0.4268], ["Ga", 0.8333, 0.5, 0.4268], ["Ga", 0.0, 0.8333, 0.4268], ["Ga", 1.0, 0.3333, 0.4268], ["N", 0.0, 0.5, 0.4133], ["N", 0.1667, 0.8333, 0.4133], ["N", 0.0, 0.0, 0.4133], ["N", 0.1667, 0.3333, 0.4133], ["N", 0.3333, 0.6667, 0.4133], ["N", 0.3333, 0.1667, 0.4133], ["N", 0.5, 0.5, 0.4133], ["N", 0.6667, 0.8333, 0.4133], ["N", 0.5, 0.0, 0.4133], ["N", 0.6667, 0.3333, 0.4133], ["N", 0.8333, 0.6667, 0.4133], ["N", 0.8333, 0.1667, 0.4133], ["Ga", 0.0, 0.5, 0.3721], ["Ga", 0.1667, 0.8333, 0.3721], ["Ga", 0.0, 0.0, 0.3721], ["Ga", 0.1667, 0.3333, 0.3721], ["Ga", 0.3333, 0.6667, 0.3721], ["Ga", 0.3333, 0.1667, 0.3721], ["Ga", 0.5, 0.5, 0.3721], ["Ga", 0.6667, 0.8333, 0.3721], ["Ga", 0.5, 0.0, 0.3721], ["Ga", 0.6667, 0.3333, 0.3721], ["Ga", 0.8333, 0.6667, 0.3721], ["Ga", 0.8333, 0.1667, 0.3721], ["N", 0.1667, 0.6667, 0.3586], ["N", 0.3333, 1.0, 0.3586], ["N", 0.1667, 0.1667, 0.3586], ["N", 0.3333, 0.5, 0.3586], ["N", 0.5, 0.8333, 0.3586], ["N", 0.5, 0.3333, 0.3586], ["N", 0.6667, 0.6667, 0.3586], ["N", 0.8333, 1.0, 0.3586], ["N", 0.6667, 0.1667, 0.3586], ["N", 0.8333, 0.5, 0.3586], ["N", 0.0, 0.8333, 0.3586], ["N", 1.0, 0.3333, 0.3586], ["H", 0.3333, 1.0, 0.3371], ["H", 0.1667, 0.1667, 0.3371], ["H", 0.3333, 0.5, 0.3371], ["H", 0.5, 0.8333, 0.3371], ["H", 0.6667, 0.6667, 0.3371], ["H", 0.6667, 0.1667, 0.3371], ["H", 0.8333, 0.5, 0.3371], ["H", 0.0, 0.8333, 0.3371], ["H", 1.0, 0.3333, 0.3371], ["Ga", 0.0105, 0.511, 0.0057], ["Ga", 0.1468, 0.8235, 0.0012], ["Ga", 0.0029, 0.0083, 0.0001], ["Ga", 0.1879, 0.3345, 0.9988], ["Ga", 0.3402, 0.6672, 0.0004], ["Ga", 0.3302, 0.1806, 0.9992], ["Ga", 0.4841, 0.4784, 0.9981], ["Ga", 0.6836, 0.8339, 0.9964], ["Ga", 0.4888, 0.9911, 0.9952], ["Ga", 0.6598, 0.3279, 0.9995], ["Ga", 0.8472, 0.6635, 0.0018], ["Ga", 0.8312, 0.179, 0.9971], ["N", 0.1778, 0.6747, 0.0153], ["N", 0.3223, 0.9997, 0.0103], ["N", 0.1634, 0.1658, 0.0157], ["N", 0.3381, 0.5043, 0.0148], ["N", 0.5095, 0.8344, 0.0114], ["N", 0.501, 0.3293, 0.0152], ["N", 0.6662, 0.6537, 0.0104], ["N", 0.8365, 0.0107, 0.0122], ["N", 0.6569, 0.1606, 0.0123], ["N", 0.8326, 0.4908, 0.0145], ["N", 0.9933, 0.8404, 0.016], ["N", 0.0129, 0.34, 0.0114], ["Ga", 0.1698, 0.6688, 0.0561], ["Ga", 0.3331, 0.0012, 0.053], ["Ga", 0.1662, 0.1661, 0.0556], ["Ga", 0.334, 0.5004, 0.0551], ["Ga", 0.5025, 0.8347, 0.0531], ["Ga", 0.5002, 0.3331, 0.0553], ["Ga", 0.6652, 0.6647, 0.0531], ["Ga", 0.8335, 0.0013, 0.0535], ["Ga", 0.6649, 0.165, 0.0535], ["Ga", 0.8314, 0.498, 0.0558], ["Ga", 0.9995, 0.8353, 0.056], ["Ga", 0.0018, 0.3318, 0.0541], ["N", 0.0, 0.5, 0.0682], ["N", 0.1667, 0.8333, 0.0682], ["N", 0.0, 0.0, 0.0682], ["N", 0.1667, 0.3333, 0.0682], ["N", 0.3333, 0.6667, 0.0682], ["N", 0.3333, 0.1667, 0.0682], ["N", 0.5, 0.5, 0.0682], ["N", 0.6667, 0.8333, 0.0682], ["N", 0.5, 0.0, 0.0682], ["N", 0.6667, 0.3333, 0.0682], ["N", 0.8333, 0.6667, 0.0682], ["N", 0.8333, 0.1667, 0.0682], ["Ga", 0.0, 0.5, 0.1094], ["Ga", 0.1667, 0.8333, 0.1094], ["Ga", 0.0, 0.0, 0.1094], ["Ga", 0.1667, 0.3333, 0.1094], ["Ga", 0.3333, 0.6667, 0.1094], ["Ga", 0.3333, 0.1667, 0.1094], ["Ga", 0.5, 0.5, 0.1094], ["Ga", 0.6667, 0.8333, 0.1094], ["Ga", 0.5, 0.0, 0.1094], ["Ga", 0.6667, 0.3333, 0.1094], ["Ga", 0.8333, 0.6667, 0.1094], ["Ga", 0.8333, 0.1667, 0.1094], ["N", 0.1667, 0.6667, 0.1229], ["N", 0.3333, 1.0, 0.1229], ["N", 0.1667, 0.1667, 0.1229], ["N", 0.3333, 0.5, 0.1229], ["N", 0.5, 0.8333, 0.1229], ["N", 0.5, 0.3333, 0.1229], ["N", 0.6667, 0.6667, 0.1229], ["N", 0.8333, 1.0, 0.1229], ["N", 0.6667, 0.1667, 0.1229], ["N", 0.8333, 0.5, 0.1229], ["N", 0.0, 0.8333, 0.1229], ["N", 1.0, 0.3333, 0.1229], ["Ga", 0.1667, 0.6667, 0.1641], ["Ga", 0.3333, 1.0, 0.1641], ["Ga", 0.1667, 0.1667, 0.1641], ["Ga", 0.3333, 0.5, 0.1641], ["Ga", 0.5, 0.8333, 0.1641], ["Ga", 0.5, 0.3333, 0.1641], ["Ga", 0.6667, 0.6667, 0.1641], ["Ga", 0.8333, 1.0, 0.1641], ["Ga", 0.6667, 0.1667, 0.1641], ["Ga", 0.8333, 0.5, 0.1641], ["Ga", 0.0, 0.8333, 0.1641], ["Ga", 1.0, 0.3333, 0.1641], ["N", 0.0, 0.5, 0.1776], ["N", 0.1667, 0.8333, 0.1776], ["N", 0.0, 0.0, 0.1776], ["N", 0.1667, 0.3333, 0.1776], ["N", 0.3333, 0.6667, 0.1776], ["N", 0.3333, 0.1667, 0.1776], ["N", 0.5, 0.5, 0.1776], ["N", 0.6667, 0.8333, 0.1776], ["N", 0.5, 0.0, 0.1776], ["N", 0.6667, 0.3333, 0.1776], ["N", 0.8333, 0.6667, 0.1776], ["N", 0.8333, 0.1667, 0.1776], ["Ga", 0.0, 0.5, 0.2188], ["Ga", 0.1667, 0.8333, 0.2188], ["Ga", 0.0, 0.0, 0.2188], ["Ga", 0.1667, 0.3333, 0.2188], ["Ga", 0.3333, 0.6667, 0.2188], ["Ga", 0.3333, 0.1667, 0.2188], ["Ga", 0.5, 0.5, 0.2188], ["Ga", 0.6667, 0.8333, 0.2188], ["Ga", 0.5, 0.0, 0.2188], ["Ga", 0.6667, 0.3333, 0.2188], ["Ga", 0.8333, 0.6667, 0.2188], ["Ga", 0.8333, 0.1667, 0.2188], ["N", 0.1667, 0.6667, 0.2323], ["N", 0.3333, 1.0, 0.2323], ["N", 0.1667, 0.1667, 0.2323], ["N", 0.3333, 0.5, 0.2323], ["N", 0.5, 0.8333, 0.2323], ["N", 0.5, 0.3333, 0.2323], ["N", 0.6667, 0.6667, 0.2323], ["N", 0.8333, 1.0, 0.2323], ["N", 0.6667, 0.1667, 0.2323], ["N", 0.8333, 0.5, 0.2323], ["N", 0.0, 0.8333, 0.2323], ["N", 1.0, 0.3333, 0.2323], ["H", 0.3333, 1.0, 0.2537], ["H", 0.1667, 0.1667, 0.2537], ["H", 0.3333, 0.5, 0.2537], ["H", 0.5, 0.8333, 0.2537], ["H", 0.6667, 0.6667, 0.2537], ["H", 0.6667, 0.1667, 0.2537], ["H", 0.8333, 0.5, 0.2537], ["H", 0.0, 0.8333, 0.2537], ["H", 1.0, 0.3333, 0.2537], ["O", 0.5364, 0.5493, 0.8183], ["Dy", 0.414, 0.1364, 0.8585], ["Dy", 0.9225, 0.3, 0.6541], ["O", 0.3227, 0.643, 0.9615], ["Dy", 0.3706, 0.5131, 0.7267], ["O", 0.7874, 0.4237, 0.7459], ["O", 0.0994, 0.2348, 0.9162], ["O", 0.9217, 0.2909, 0.7248], ["O", 0.1466, 0.3956, 0.6319], ["Ta", 0.7498, 0.1713, 0.8293], ["N", 0.8283, 0.5286, 0.8117], ["O", 0.5906, 0.3126, 0.7045], ["Ta", 0.0271, 0.8596, 0.7144], ["N", 0.6664, 0.2423, 0.8531], ["N", 0.1441, 0.0676, 0.6255], ["Dy", 0.2679, 0.6988, 0.8672], ["O", 0.2925, 0.9151, 0.8606], ["N", 0.0433, 0.5052, 0.7791], ["Dy", 0.8106, 0.4628, 0.8716], ["O", 0.4913, 0.7229, 0.8556], ["N", 0.2482, 0.3027, 0.7118], ["N", 0.7374, 0.8425, 0.9579], ["N", 0.0296, 0.8661, 0.6753], ["Dy", 0.8821, 0.0839, 0.9385], ["Dy", 0.3777, 0.2061, 0.7207], ["N", 0.4839, 0.0745, 0.6315], ["N", 0.1024, 0.1655, 0.7809], ["Dy", 0.4974, 0.0424, 0.7879], ["Dy", 0.9294, 0.9737, 0.65], ["Dy", 0.5757, 0.6285, 0.6543], ["O", 0.4816, 0.3991, 0.7502], ["O", 0.7297, 0.8165, 0.803], ["Dy", 0.1101, 0.2519, 0.8695], ["Ta", 0.2483, 0.6583, 0.7747], ["O", 0.0068, 0.1652, 0.6759], ["Dy", 0.222, 0.7732, 0.9388], ["O", 0.4529, 0.5235, 0.9115], ["Dy", 0.5124, 0.7328, 0.808], ["O", 0.4482, 0.2098, 0.9094], ["Dy", 0.6916, 0.2011, 0.7206], ["O", 0.0441, 0.0277, 0.9606], ["Dy", 0.9145, 0.7969, 0.9428], ["O", 0.8553, 0.8743, 0.861], ["O", 0.7105, 0.5504, 0.6751], ["Dy", 0.1833, 0.0071, 0.7824], ["Dy", 0.4098, 0.3558, 0.7941], ["O", 0.6497, 0.3578, 0.9611], ["Dy", 0.579, 0.3009, 0.6562], ["O", 0.1392, 0.7569, 0.6302], ["Dy", 0.6831, 0.9124, 0.87], ["Ta", 0.8401, 0.4169, 0.783], ["O", 0.2151, 0.9685, 0.7296], ["Dy", 0.2537, 0.6376, 0.6562], ["O", 0.5951, 0.9726, 0.7112], ["O", 0.0316, 0.5235, 0.6768], ["O", 0.0875, 0.5519, 0.9246], ["O", 0.7138, 0.1992, 0.6749], ["Dy", 0.5333, 0.8107, 0.9384], ["O", 0.6138, 0.9778, 0.8266], ["O", 0.2429, 0.6418, 0.7326], ["O", 0.9341, 0.6637, 0.7223], ["Dy", 0.9224, 0.9978, 0.8117], ["Dy", 0.242, 0.4814, 0.9259], ["O", 0.2666, 0.3487, 0.8326], ["Dy", 0.2575, 0.9724, 0.6513], ["O", 0.706, 0.8608, 0.6687], ["N", 0.8271, 0.4138, 0.6263], ["O", 0.7528, 0.3469, 0.9088], ["O", 0.4842, 0.0906, 0.7451], ["Dy", 0.9172, 0.6354, 0.653], ["N", 0.3296, 0.3248, 0.9698], ["Dy", 0.0779, 0.8891, 0.8695], ["O", 0.2236, 0.4761, 0.8777], ["Dy", 0.5891, 0.4395, 0.9225], ["O", 0.3543, 0.7452, 0.9082], ["N", 0.4675, 0.4192, 0.6337], ["N", 0.3847, 0.1423, 0.8064], ["O", 0.8088, 0.0975, 0.6296], ["Dy", 0.757, 0.672, 0.8306], ["Dy", 0.8858, 0.461, 0.9439], ["Dy", 0.036, 0.1784, 0.7246], ["O", 0.8118, 0.6023, 0.9211], ["O", 0.3187, 0.5234, 0.7777], ["Dy", 0.2284, 0.1351, 0.9274], ["O", 0.4342, 0.7146, 0.6284], ["Dy", 0.2532, 0.3034, 0.6615], ["O", 0.2075, 0.8106, 0.7768], ["Dy", 0.4397, 0.5091, 0.8638], ["O", 0.2635, 0.6689, 0.8168], ["N", 0.9257, 0.9404, 0.7297], ["Dy", 0.7108, 0.8657, 0.7137], ["Dy", 0.1154, 0.3446, 0.8022], ["O", 0.6494, 0.5184, 0.869], ["O", 0.3468, 0.8493, 0.6783], ["N", 0.8308, 0.2279, 0.9588], ["Dy", 0.3761, 0.8829, 0.7233], ["O", 0.2063, 0.1205, 0.8753], ["N", 0.4499, 0.9536, 0.9561], ["Dy", 0.6873, 0.5228, 0.7211], ["O", 0.5932, 0.6541, 0.7215], ["O", 0.4476, 0.8193, 0.7706], ["Dy", 0.0128, 0.5131, 0.722], ["O", 0.3565, 0.1744, 0.6744], ["Dy", 0.6112, 0.1469, 0.9308], ["Dy", 0.5927, 0.9866, 0.6575], ["O", 0.0324, 0.6584, 0.8611], ["N", 0.7402, 0.2172, 0.7899], ["O", 0.8201, 0.7349, 0.6276], ["N", 0.0305, 0.876, 0.8168], ["O", 0.3701, 0.5548, 0.6794], ["N", 0.9343, 0.1934, 0.8373], ["Dy", 0.0613, 0.6957, 0.8154], ["N", 0.6873, 0.9991, 0.9106], ["O", 0.1178, 0.897, 0.9174], ["N", 0.0061, 0.6913, 0.971]]}, "structure_after_r2scan": {"lattice_angstrom": [[9.567, 5.524, 0.0], [-9.567, 5.524, 0.0], [0.0, 0.0, 47.485]], "sites_fractional": [["Ga", 0.9757, 0.4894, 0.5926], ["Ga", 0.159, 0.8157, 0.5912], ["Ga", 0.0286, 0.0136, 0.5901], ["Ga", 0.1621, 0.3478, 0.5926], ["Ga", 0.3517, 0.675, 0.5915], ["Ga", 0.3167, 0.1609, 0.5938], ["Ga", 0.488, 0.4778, 0.5955], ["Ga", 0.6646, 0.8336, 0.5843], ["Ga", 0.496, 0.0213, 0.5936], ["Ga", 0.6881, 0.3451, 0.5923], ["Ga", 0.829, 0.681, 0.59], ["Ga", 0.8254, 0.1534, 0.5913], ["N", 0.166, 0.6521, 0.5791], ["N", 0.3197, 0.9938, 0.5783], ["N", 0.1732, 0.1889, 0.5754], ["N", 0.3368, 0.5022, 0.5786], ["N", 0.5045, 0.8502, 0.5774], ["N", 0.5018, 0.3217, 0.5795], ["N", 0.6521, 0.6591, 0.5779], ["N", 0.8424, 0.9953, 0.5778], ["N", 0.6702, 0.1702, 0.5774], ["N", 0.8332, 0.5176, 0.5749], ["N", 0.0044, 0.836, 0.5768], ["N", 0.9883, 0.3287, 0.5785], ["Ga", 0.1661, 0.6637, 0.5372], ["Ga", 0.3312, 0.9996, 0.5371], ["Ga", 0.1689, 0.1706, 0.5356], ["Ga", 0.334, 0.4994, 0.5373], ["Ga", 0.4986, 0.836, 0.5359], ["Ga", 0.5003, 0.3311, 0.5379], ["Ga", 0.6641, 0.6628, 0.5361], ["Ga", 0.8366, 0.0013, 0.5358], ["Ga", 0.6666, 0.1672, 0.5366], ["Ga", 0.8333, 0.5017, 0.5353], ["Ga", 0.0009, 0.8333, 0.5361], ["Ga", 0.9991, 0.333, 0.5369], ["N", 0.0, 0.5, 0.5227], ["N", 0.1667, 0.8333, 0.5227], ["N", 0.0, 0.0, 0.5227], ["N", 0.1667, 0.3333, 0.5227], ["N", 0.3333, 0.6667, 0.5227], ["N", 0.3333, 0.1667, 0.5227], ["N", 0.5, 0.5, 0.5227], ["N", 0.6667, 0.8333, 0.5227], ["N", 0.5, 0.0, 0.5227], ["N", 0.6667, 0.3333, 0.5227], ["N", 0.8333, 0.6667, 0.5227], ["N", 0.8333, 0.1667, 0.5227], ["Ga", 0.0, 0.5, 0.4815], ["Ga", 0.1667, 0.8333, 0.4815], ["Ga", 0.0, 0.0, 0.4815], ["Ga", 0.1667, 0.3333, 0.4815], ["Ga", 0.3333, 0.6667, 0.4815], ["Ga", 0.3333, 0.1667, 0.4815], ["Ga", 0.5, 0.5, 0.4815], ["Ga", 0.6667, 0.8333, 0.4815], ["Ga", 0.5, 0.0, 0.4815], ["Ga", 0.6667, 0.3333, 0.4815], ["Ga", 0.8333, 0.6667, 0.4815], ["Ga", 0.8333, 0.1667, 0.4815], ["N", 0.1667, 0.6667, 0.468], ["N", 0.3333, 1.0, 0.468], ["N", 0.1667, 0.1667, 0.468], ["N", 0.3333, 0.5, 0.468], ["N", 0.5, 0.8333, 0.468], ["N", 0.5, 0.3333, 0.468], ["N", 0.6667, 0.6667, 0.468], ["N", 0.8333, 1.0, 0.468], ["N", 0.6667, 0.1667, 0.468], ["N", 0.8333, 0.5, 0.468], ["N", 0.0, 0.8333, 0.468], ["N", 1.0, 0.3333, 0.468], ["Ga", 0.1667, 0.6667, 0.4268], ["Ga", 0.3333, 1.0, 0.4268], ["Ga", 0.1667, 0.1667, 0.4268], ["Ga", 0.3333, 0.5, 0.4268], ["Ga", 0.5, 0.8333, 0.4268], ["Ga", 0.5, 0.3333, 0.4268], ["Ga", 0.6667, 0.6667, 0.4268], ["Ga", 0.8333, 1.0, 0.4268], ["Ga", 0.6667, 0.1667, 0.4268], ["Ga", 0.8333, 0.5, 0.4268], ["Ga", 0.0, 0.8333, 0.4268], ["Ga", 1.0, 0.3333, 0.4268], ["N", 0.0, 0.5, 0.4133], ["N", 0.1667, 0.8333, 0.4133], ["N", 0.0, 0.0, 0.4133], ["N", 0.1667, 0.3333, 0.4133], ["N", 0.3333, 0.6667, 0.4133], ["N", 0.3333, 0.1667, 0.4133], ["N", 0.5, 0.5, 0.4133], ["N", 0.6667, 0.8333, 0.4133], ["N", 0.5, 0.0, 0.4133], ["N", 0.6667, 0.3333, 0.4133], ["N", 0.8333, 0.6667, 0.4133], ["N", 0.8333, 0.1667, 0.4133], ["Ga", 0.0, 0.5, 0.3721], ["Ga", 0.1667, 0.8333, 0.3721], ["Ga", 0.0, 0.0, 0.3721], ["Ga", 0.1667, 0.3333, 0.3721], ["Ga", 0.3333, 0.6667, 0.3721], ["Ga", 0.3333, 0.1667, 0.3721], ["Ga", 0.5, 0.5, 0.3721], ["Ga", 0.6667, 0.8333, 0.3721], ["Ga", 0.5, 0.0, 0.3721], ["Ga", 0.6667, 0.3333, 0.3721], ["Ga", 0.8333, 0.6667, 0.3721], ["Ga", 0.8333, 0.1667, 0.3721], ["N", 0.1667, 0.6667, 0.3586], ["N", 0.3333, 1.0, 0.3586], ["N", 0.1667, 0.1667, 0.3586], ["N", 0.3333, 0.5, 0.3586], ["N", 0.5, 0.8333, 0.3586], ["N", 0.5, 0.3333, 0.3586], ["N", 0.6667, 0.6667, 0.3586], ["N", 0.8333, 1.0, 0.3586], ["N", 0.6667, 0.1667, 0.3586], ["N", 0.8333, 0.5, 0.3586], ["N", 0.0, 0.8333, 0.3586], ["N", 1.0, 0.3333, 0.3586], ["H", 0.3333, 1.0, 0.3371], ["H", 0.1667, 0.1667, 0.3371], ["H", 0.3333, 0.5, 0.3371], ["H", 0.5, 0.8333, 0.3371], ["H", 0.6667, 0.6667, 0.3371], ["H", 0.6667, 0.1667, 0.3371], ["H", 0.8333, 0.5, 0.3371], ["H", 0.0, 0.8333, 0.3371], ["H", 1.0, 0.3333, 0.3371], ["Ga", 0.0104, 0.5067, 0.0068], ["Ga", 0.1457, 0.8226, 0.0009], ["Ga", 0.0034, 0.0066, 0.9999], ["Ga", 0.1878, 0.3326, 0.9986], ["Ga", 0.3399, 0.6655, 0.0003], ["Ga", 0.33, 0.1796, 0.9989], ["Ga", 0.4844, 0.4782, 0.9982], ["Ga", 0.6837, 0.832, 0.9961], ["Ga", 0.4882, 0.9887, 0.9951], ["Ga", 0.6589, 0.3271, 0.9999], ["Ga", 0.8475, 0.6637, 0.0013], ["Ga", 0.8293, 0.1753, 0.997], ["N", 0.1768, 0.6733, 0.015], ["N", 0.3222, 0.9984, 0.01], ["N", 0.1638, 0.1644, 0.0155], ["N", 0.3372, 0.5021, 0.0148], ["N", 0.509, 0.8325, 0.0115], ["N", 0.5, 0.3286, 0.0152], ["N", 0.6666, 0.6528, 0.0104], ["N", 0.8367, 0.0085, 0.012], ["N", 0.6568, 0.1598, 0.0123], ["N", 0.8335, 0.4908, 0.0142], ["N", 0.9934, 0.8391, 0.016], ["N", 0.0115, 0.3364, 0.0114], ["Ga", 0.1702, 0.6693, 0.056], ["Ga", 0.3329, 0.0012, 0.0529], ["Ga", 0.1662, 0.1659, 0.0555], ["Ga", 0.3339, 0.5003, 0.0551], ["Ga", 0.5027, 0.8345, 0.0531], ["Ga", 0.4998, 0.333, 0.0553], ["Ga", 0.6653, 0.6645, 0.0531], ["Ga", 0.8336, 0.001, 0.0534], ["Ga", 0.6645, 0.1648, 0.0535], ["Ga", 0.8312, 0.4982, 0.0557], ["Ga", 0.9994, 0.8352, 0.056], ["Ga", 0.0017, 0.3309, 0.0542], ["N", 0.0, 0.5, 0.0682], ["N", 0.1667, 0.8333, 0.0682], ["N", 0.0, 0.0, 0.0682], ["N", 0.1667, 0.3333, 0.0682], ["N", 0.3333, 0.6667, 0.0682], ["N", 0.3333, 0.1667, 0.0682], ["N", 0.5, 0.5, 0.0682], ["N", 0.6667, 0.8333, 0.0682], ["N", 0.5, 0.0, 0.0682], ["N", 0.6667, 0.3333, 0.0682], ["N", 0.8333, 0.6667, 0.0682], ["N", 0.8333, 0.1667, 0.0682], ["Ga", 0.0, 0.5, 0.1094], ["Ga", 0.1667, 0.8333, 0.1094], ["Ga", 0.0, 0.0, 0.1094], ["Ga", 0.1667, 0.3333, 0.1094], ["Ga", 0.3333, 0.6667, 0.1094], ["Ga", 0.3333, 0.1667, 0.1094], ["Ga", 0.5, 0.5, 0.1094], ["Ga", 0.6667, 0.8333, 0.1094], ["Ga", 0.5, 0.0, 0.1094], ["Ga", 0.6667, 0.3333, 0.1094], ["Ga", 0.8333, 0.6667, 0.1094], ["Ga", 0.8333, 0.1667, 0.1094], ["N", 0.1667, 0.6667, 0.1229], ["N", 0.3333, 1.0, 0.1229], ["N", 0.1667, 0.1667, 0.1229], ["N", 0.3333, 0.5, 0.1229], ["N", 0.5, 0.8333, 0.1229], ["N", 0.5, 0.3333, 0.1229], ["N", 0.6667, 0.6667, 0.1229], ["N", 0.8333, 1.0, 0.1229], ["N", 0.6667, 0.1667, 0.1229], ["N", 0.8333, 0.5, 0.1229], ["N", 0.0, 0.8333, 0.1229], ["N", 1.0, 0.3333, 0.1229], ["Ga", 0.1667, 0.6667, 0.1641], ["Ga", 0.3333, 1.0, 0.1641], ["Ga", 0.1667, 0.1667, 0.1641], ["Ga", 0.3333, 0.5, 0.1641], ["Ga", 0.5, 0.8333, 0.1641], ["Ga", 0.5, 0.3333, 0.1641], ["Ga", 0.6667, 0.6667, 0.1641], ["Ga", 0.8333, 1.0, 0.1641], ["Ga", 0.6667, 0.1667, 0.1641], ["Ga", 0.8333, 0.5, 0.1641], ["Ga", 0.0, 0.8333, 0.1641], ["Ga", 1.0, 0.3333, 0.1641], ["N", 0.0, 0.5, 0.1776], ["N", 0.1667, 0.8333, 0.1776], ["N", 0.0, 0.0, 0.1776], ["N", 0.1667, 0.3333, 0.1776], ["N", 0.3333, 0.6667, 0.1776], ["N", 0.3333, 0.1667, 0.1776], ["N", 0.5, 0.5, 0.1776], ["N", 0.6667, 0.8333, 0.1776], ["N", 0.5, 0.0, 0.1776], ["N", 0.6667, 0.3333, 0.1776], ["N", 0.8333, 0.6667, 0.1776], ["N", 0.8333, 0.1667, 0.1776], ["Ga", 0.0, 0.5, 0.2188], ["Ga", 0.1667, 0.8333, 0.2188], ["Ga", 0.0, 0.0, 0.2188], ["Ga", 0.1667, 0.3333, 0.2188], ["Ga", 0.3333, 0.6667, 0.2188], ["Ga", 0.3333, 0.1667, 0.2188], ["Ga", 0.5, 0.5, 0.2188], ["Ga", 0.6667, 0.8333, 0.2188], ["Ga", 0.5, 0.0, 0.2188], ["Ga", 0.6667, 0.3333, 0.2188], ["Ga", 0.8333, 0.6667, 0.2188], ["Ga", 0.8333, 0.1667, 0.2188], ["N", 0.1667, 0.6667, 0.2323], ["N", 0.3333, 1.0, 0.2323], ["N", 0.1667, 0.1667, 0.2323], ["N", 0.3333, 0.5, 0.2323], ["N", 0.5, 0.8333, 0.2323], ["N", 0.5, 0.3333, 0.2323], ["N", 0.6667, 0.6667, 0.2323], ["N", 0.8333, 1.0, 0.2323], ["N", 0.6667, 0.1667, 0.2323], ["N", 0.8333, 0.5, 0.2323], ["N", 0.0, 0.8333, 0.2323], ["N", 1.0, 0.3333, 0.2323], ["H", 0.3333, 1.0, 0.2537], ["H", 0.1667, 0.1667, 0.2537], ["H", 0.3333, 0.5, 0.2537], ["H", 0.5, 0.8333, 0.2537], ["H", 0.6667, 0.6667, 0.2537], ["H", 0.6667, 0.1667, 0.2537], ["H", 0.8333, 0.5, 0.2537], ["H", 0.0, 0.8333, 0.2537], ["H", 1.0, 0.3333, 0.2537], ["O", 0.5361, 0.549, 0.8181], ["Dy", 0.4179, 0.138, 0.8585], ["Dy", 0.9197, 0.2977, 0.6539], ["O", 0.3225, 0.6404, 0.9615], ["Dy", 0.3657, 0.5073, 0.7264], ["O", 0.7879, 0.4195, 0.7449], ["O", 0.0996, 0.2312, 0.916], ["O", 0.9204, 0.2876, 0.7238], ["O", 0.1422, 0.3923, 0.6315], ["Ta", 0.7507, 0.1722, 0.8297], ["N", 0.83, 0.5333, 0.8092], ["O", 0.5876, 0.3089, 0.7045], ["Ta", 0.0245, 0.8559, 0.7141], ["N", 0.6719, 0.2458, 0.8536], ["N", 0.1419, 0.0669, 0.6256], ["Dy", 0.2676, 0.6967, 0.8671], ["O", 0.2976, 0.9161, 0.8608], ["N", 0.0442, 0.5021, 0.779], ["Dy", 0.8139, 0.4665, 0.8738], ["O", 0.4926, 0.7216, 0.8559], ["N", 0.2443, 0.2972, 0.7116], ["N", 0.7366, 0.8381, 0.9576], ["N", 0.0299, 0.8634, 0.6752], ["Dy", 0.8808, 0.0783, 0.9381], ["Dy", 0.3751, 0.2027, 0.7205], ["N", 0.4825, 0.0733, 0.6313], ["N", 0.1002, 0.1585, 0.7817], ["Dy", 0.4999, 0.0431, 0.7878], ["Dy", 0.9268, 0.9678, 0.6501], ["Dy", 0.5642, 0.622, 0.6575], ["O", 0.482, 0.4034, 0.7493], ["O", 0.731, 0.8131, 0.8026], ["Dy", 0.1124, 0.2515, 0.8692], ["Ta", 0.2492, 0.6551, 0.7747], ["O", 0.0053, 0.1632, 0.6753], ["Dy", 0.2198, 0.7665, 0.9393], ["O", 0.4532, 0.5195, 0.9112], ["Dy", 0.5135, 0.7331, 0.8084], ["O", 0.4498, 0.2083, 0.9095], ["Dy", 0.6894, 0.1981, 0.7202], ["O", 0.0434, 0.0241, 0.9604], ["Dy", 0.9156, 0.7945, 0.9415], ["O", 0.8589, 0.8779, 0.8602], ["O", 0.7084, 0.5405, 0.6741], ["Dy", 0.1866, 0.0075, 0.7831], ["Dy", 0.4092, 0.3576, 0.7939], ["O", 0.6493, 0.3555, 0.9614], ["Dy", 0.5769, 0.3004, 0.6562], ["O", 0.1386, 0.7558, 0.63], ["Dy", 0.6837, 0.9118, 0.8696], ["Ta", 0.8411, 0.4156, 0.7821], ["O", 0.2123, 0.9671, 0.7294], ["Dy", 0.2478, 0.6356, 0.6557], ["O", 0.589, 0.9689, 0.7106], ["O", 0.0275, 0.5201, 0.6763], ["O", 0.0854, 0.5443, 0.9257], ["O", 0.7109, 0.1972, 0.6747], ["Dy", 0.5323, 0.8081, 0.9381], ["O", 0.6157, 0.9767, 0.8271], ["O", 0.2411, 0.6379, 0.7325], ["O", 0.9307, 0.6598, 0.7214], ["Dy", 0.9232, 0.9944, 0.8129], ["Dy", 0.2424, 0.4765, 0.926], ["O", 0.2675, 0.3494, 0.8326], ["Dy", 0.2561, 0.9714, 0.6512], ["O", 0.7039, 0.8589, 0.6686], ["N", 0.8277, 0.4128, 0.6259], ["O", 0.7529, 0.3434, 0.9098], ["O", 0.4826, 0.0883, 0.7452], ["Dy", 0.9147, 0.6317, 0.6528], ["N", 0.3288, 0.3233, 0.969], ["Dy", 0.0839, 0.8896, 0.869], ["O", 0.2245, 0.4743, 0.878], ["Dy", 0.5867, 0.4331, 0.9231], ["O", 0.3499, 0.7383, 0.9083], ["N", 0.4649, 0.4183, 0.6341], ["N", 0.3889, 0.1445, 0.8066], ["O", 0.8036, 0.095, 0.6295], ["Dy", 0.756, 0.6673, 0.8305], ["Dy", 0.8839, 0.4568, 0.9449], ["Dy", 0.0301, 0.1718, 0.7228], ["O", 0.8124, 0.596, 0.9198], ["O", 0.3176, 0.5183, 0.7774], ["Dy", 0.2284, 0.1326, 0.927], ["O", 0.4333, 0.7122, 0.629], ["Dy", 0.2478, 0.2998, 0.6612], ["O", 0.2081, 0.8084, 0.7764], ["Dy", 0.4395, 0.5075, 0.8638], ["O", 0.2661, 0.6691, 0.8168], ["N", 0.9178, 0.9333, 0.7273], ["Dy", 0.7018, 0.8593, 0.7132], ["Dy", 0.1121, 0.3397, 0.8019], ["O", 0.6495, 0.5166, 0.8683], ["O", 0.3414, 0.8461, 0.6784], ["N", 0.8274, 0.2197, 0.9584], ["Dy", 0.3699, 0.8791, 0.7234], ["O", 0.2109, 0.1211, 0.8751], ["N", 0.4491, 0.9492, 0.9561], ["Dy", 0.6859, 0.5191, 0.7201], ["O", 0.5831, 0.642, 0.7132], ["O", 0.4491, 0.816, 0.7705], ["Dy", 0.0115, 0.5106, 0.7216], ["O", 0.3556, 0.1729, 0.6744], ["Dy", 0.6116, 0.1425, 0.9309], ["Dy", 0.5912, 0.9857, 0.6573], ["O", 0.0345, 0.6582, 0.8609], ["N", 0.7385, 0.2174, 0.7905], ["O", 0.8248, 0.7369, 0.6275], ["N", 0.0374, 0.8775, 0.8176], ["O", 0.3528, 0.5417, 0.6788], ["N", 0.9371, 0.1972, 0.8368], ["Dy", 0.0618, 0.6927, 0.8148], ["N", 0.6858, 0.9957, 0.9103], ["O", 0.1185, 0.8955, 0.9168], ["N", 0.0057, 0.6949, 0.9702]]}, "definitions": "The barrier for holes is the channel's valence edge less the insulator's, and that for electrons is the insulator's conduction edge less the channel's. By our own rule, the glass's valence edge passes over one filled level for every 20 anions, which in oxides usually puts it 0.2 to 0.7 eV under the highest, and with nitrogen can put it further. Its conduction edge passes over up to as many empty levels that are spread over fewer than ten atoms.", "run_times": ["r²SCAN and HSE06 on the channel's crystal in our DFT code (4 atoms): 11 s on 16 vCPUs (Intel Xeon).", "melt, quench and vibrations of the glass with PET-MAD, 6 runs (98 atoms): 1,580 to 2,292 s each on 4 vCPUs (AMD EPYC).", "r²SCAN relaxation of the glass in our DFT code, 6 runs (98 atoms): 202 to 659 s each on 16 vCPUs (AMD EPYC, Intel Xeon).", "levels of the glass in our DFT code, once with HSE06 and twice with dielectric-dependent PBE0, 6 runs (98 atoms): 335 to 746 s each on 16 vCPUs (AMD EPYC, Intel Xeon).", "melt and quench of the insulator on the channel with PET-MAD, 10 runs (283 atoms): 900 to 1,745 s each on 16 vCPUs (AMD EPYC, Intel Xeon).", "r²SCAN relaxation of the stack in our DFT code, 10 runs (373 atoms): 430 to 2,087 s each on 16 vCPUs (AMD EPYC, Intel Xeon)."]}